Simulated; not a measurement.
{"formula": "K2AgAl3F12", "space_group": "R-3m", "property": "band gap", "method": {"name": "HSE06, without phonons or spin–orbit coupling, but for the values that name the coupling", "program": "dft"}, "notes": ["The change that spin–orbit coupling makes to the gap is from HSE06 made self-consistent with it.", "Coordinates of k are in the reciprocal axes of the conventional cell."], "values": {"band_gap_eV": 5.7, "gap_type": "indirect, but nearly direct", "valence_top_at": "zone-boundary point k = (0, 0, 1.5)", "conduction_bottom_at": "Γ", "least_direct_gap_eV": 5.73, "least_direct_gap_at": "Γ", "band_gap_with_spin_orbit_eV": 5.59, "least_direct_gap_with_spin_orbit_eV": 5.61}, "structure": {"cell": {"a": 6.997, "c": 17.165}, "sites": [["K", "6c", 0, 0, 0.3771], ["Ag", "3a", 0, 0, 0], ["Al", "9d", 0.5, 0, 0.5], ["F", "18h", 0.1261, 0.8739, 0.1574], ["F", "18h", 0.1508, 0.8492, 0.7316]], "relaxed_in": "r²SCAN", "starting_structure": "a calculated one from the Alexandria database"}, "ground_state": {"method": "r²SCAN", "program": "dft", "energy_above_hull_meV_per_atom": 11, "band_gap_eV": 4.2, "magnetic_order": "none"}, "notes_on_the_results": {"on_the_method": {"known_error": "In our tests on ten ionic halides to which it gave 4 to 6 eV, HSE06 was 1.1 to 2.6 eV narrower than the measured band gap."}}, "run_times": {"this_property": ["HSE06 single point with band energies (18 atoms, 3×3×3 k-mesh, bands at 3 k-points): 29 s on 16 vCPUs (Intel Xeon).", "r²SCAN+SOC single point with band energies (18 atoms, 3×3×3 k-mesh, with a search for the band edges over many further k-points): 7 s on 16 vCPUs (Intel Xeon).", "HSE06+SOC single point with band energies (18 atoms, 3×3×3 k-mesh, bands at 1 k-point): 75 s on 16 vCPUs (Intel Xeon).", "Together these used 30 vCPU-minutes."]}}